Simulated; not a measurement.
{"formula": "Bi2WO6", "space_group": "Pca2_1", "property": "relaxed structure and ground state", "method": {"name": "LDA", "program": "dft", "in_general": "The crystal is relaxed with density functional theory in a plane-wave PAW code, using LDA, the local density approximation, with spin. DFT starts from a learned potential's guess (PET-MAD or PET-OMat) where that lies near the starting structure, and from the starting structure too where the guess goes far. A few collinear magnetic orders are tried wherever a moment survives, and the relaxation keeps the starting symmetry unless such an order lowers it. All this is at 0 K, for perfectly ordered crystals, without zero-point energy, spin–orbit coupling, a Hubbard U or long-range dispersion forces.", "caveats": ["Spin–orbit coupling, which is left out, may narrow this gap. In our tests on 266 insulators with bismuth, pooled over methods from PBE and r²SCAN to hybrids and G₀W₀, it took 0.45 eV off the gap in the median, and up to 1.7.", "Its PAW files were made for PBE, and in tests two programs' LDA formation energies typically differed by 0.01 eV per atom, and by 0.02 in oxides."]}, "structure": {"cell": {"a": 5.371, "b": 16.312, "c": 5.358}, "sites": [["Bi", "4a", 0.0179, 0.0779, 0.0144], ["Bi", "4a", 0.0193, 0.578, 0.5], ["W", "4a", -0.0056, 0.7504, 0.0225], ["O", "4a", 0.0593, 0.1395, 0.598], ["O", "4a", 0.0681, 0.6405, 0.0817], ["O", "4a", 0.2003, 0.7666, 0.7619], ["O", "4a", 0.2078, 0.266, 0.8522], ["O", "4a", 0.2433, 0.9986, 0.2872], ["O", "4a", 0.2422, 0.4989, 0.7727]], "relaxed_in": "LDA", "starting_structure": "a measured one from the Crystallography Open Database", "before_relaxation": {"space_group": "Pca2_1", "cell": {"a": 5.434, "b": 16.432, "c": 5.456}, "sites": [["Bi", "4a", 0.0141, 0.0747, 0], ["Bi", "4a", 0.0261, 0.5803, 0.488], ["W", "4a", 0.0016, 0.7512, 0.015], ["O", "4a", 0.045, 0.1388, 0.595], ["O", "4a", 0.071, 0.6435, 0.078], ["O", "4a", 0.205, 0.7651, 0.771], ["O", "4a", 0.212, 0.265, 0.848], ["O", "4a", 0.238, 0.999, 0.282], ["O", "4a", 0.241, 0.5032, 0.773]]}}, "values": {"volume_Å3_per_atom": 13.04, "density_g_per_cm3": 9.87, "formation_energy_eV_per_atom": -2.012, "band_gap_eV": 1.85, "least_direct_gap_eV": 1.87, "magnetic_order": "none"}, "measured": ["Measured at 296 K: a = 5.434 Å, b = 16.432 Å and c = 5.456 Å (Okudera et al., Acta Crystallographica B, 2018; COD 2108252). The relaxed volume is 3.6% smaller. In the measured cell, the relaxed fractional coordinates put every atom within 0.09 Å of its measured place."], "notes_on_the_results": {"notes": ["Relaxed Bi₂WO₆: space group Pca2_1, 36 atoms in the primitive cell, 13.04 Å³ per atom, 9.87 g/cm³", "Neighbours: Bi1 has 6 O at 2.19 to 2.52 Å. Bi2 has 7 O (6 at 2.19 to 2.48 and 1 at 2.93 Å) [2 more O at 3.29 to 3.34 Å]. W has 6 O (4 at 1.80 to 1.86 and 2 at 2.09 to 2.10 Å) [WO₆ octahedron, uneven bonds, angles 81 to 99°]. O1 and O2 have 1 W at 1.86 Å and 2 Bi at 2.46 to 2.52 Å. O3 has 2 W at 1.80 and 2.10 Å (159° apart). O4 has 2 W at 1.81 and 2.09 Å (148° apart) and 1 Bi at 2.93 Å. O5 and O6 have 4 Bi at 2.19 to 2.43 Å. The shortest Bi–Bi distance is 3.65 Å, W–W 3.75 Å and Bi–W 3.80 Å.", "DFT ends in this structure both from the starting structure and from a learned potential's guess.", "Formation energy: −2.012 eV per atom, from rhombohedral Bi (space group R-3m), bcc W (space group Im-3m) and O₂ molecules.", "Magnetism: no moments survive from a start with parallel spins.", "Band gap (LDA): 1.85 eV, indirect, from a point near k = (0.17, 0, 0.2) to Γ. The least direct gap is 1.87 eV, at Γ. Spin–orbit coupling, which is left out, may narrow this gap. In our tests on 266 insulators with bismuth, pooled over methods from PBE and r²SCAN to hybrids and G₀W₀, it took 0.45 eV off the gap in the median, and up to 1.7. Here k is in the reciprocal axes of the conventional cell."]}, "run_times": {"this_calculation": ["The learned potential PET-MAD, first guess at the structure, which DFT may not use (36 atoms): 10 s on 4 vCPUs (AMD EPYC).", "LDA single point, 2 runs (36 atoms, 18 k-points, spin-polarised): 43 s to 1.7 min each on 4 vCPUs (AMD EPYC).", "LDA single point (36 atoms, 100 k-points): 20 s on 16 vCPUs (AMD EPYC).", "LDA relaxation, 2 runs (36 atoms): 46 s (12 k-points, 7 steps) and 47 s (18 k-points, 9 steps) on 4 vCPUs (AMD EPYC).", "LDA single point with band energies, 2 runs (36 atoms, 18 k-points): 41 s (bands at 48 k-points) and 43 s (bands at 24 k-points) on 16 vCPUs (Intel Xeon).", "Together these used 44 vCPU-minutes."]}}